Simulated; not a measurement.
{"formula": "Cd2GeP4", "space_group": "Pnma", "property": "point defect", "of": {"defect": "interstitial H"}, "method": {"name": "DD-RSH-CAM supercell at one k-point, with the atoms held where r²SCAN left them after a search in PBEsol, and corrected for its size", "program": "VASP 6.6.1, with our DFT code for the band gap and the permittivities, and pydefect 0.10.1 for the correction"}, "notes": ["Charges from +1 to −1 were calculated, in a supercell of 56 atoms whose images lie 10.0 Å apart. There, at one mean-value k-point, away from Γ, VASP relaxed twelve defect structures with PBEsol, and then, with r²SCAN, the best at each charge that the defect held. A relaxation stops, often at its first step in the second functional, once it is predicted to gain under 4 meV more in the first or 8 meV in the second, and that gain is counted. One that runs out of steps may have up to 50 meV left. The size correction (after Kumagai and Oba) uses a static permittivity of 13.5 to 15.4 by axis.", "Only its likeliest places were calculated, so a lower one may have been missed. Only the nearest neighbours are listed, so longer bonds may be left out."], "structure": {"cell": {"a": 7.056, "b": 7.043, "c": 12.35}, "sites": [["Cd", "8d", 0.0914, 0.0185, 0.1331], ["Ge", "4c", 0.418, 0.25, 0.9206], ["P", "4c", 0.0959, 0.25, 0.4168], ["P", "4c", 0.0992, 0.25, 0.9621], ["P", "8d", 0.0433, 0.5151, 0.6708]], "relaxed_in": "r²SCAN", "starting_structure": "a guess, made by putting other elements into another crystal's structure, and relaxing or resizing it with learned potentials"}, "values": {"host_band_gap_eV": 1.26, "stable_charges": [1, -1], "transition_levels": [{"charges": "+1/-1", "above_valence_band_eV": 1.05, "below_conduction_band_eV": 0.21}]}, "ground_state": {"method": "r²SCAN", "program": "our DFT code", "energy_above_hull_meV_per_atom": 31, "magnetic_order": "none"}, "notes_on_the_results": {"notes": ["VASP then ran DD-RSH-CAM on three of the defect's structures and on the perfect cell, with the atoms held. Those are the states that were stable in r²SCAN or might become so, and the hybrid hasn't tested any other charge. The valence-band top is the perfect cell's highest level, moved by r²SCAN's step from its k-point to the true top, and the gap of 1.3 eV is DD-RSH-CAM's by our DFT code. DD-RSH-CAM's share of exact exchange falls from 100% at short range to 9% at long range, which is the inverse of the crystal's electronic permittivity, and is half way between at 0.4 Å.", "As the Fermi level rises through the gap, the defect's charge goes from +1 to −1. (+1/−1) lies 1.05 eV above the valence-band top and 0.21 eV below the conduction-band bottom. It takes more than one electron at once (negative U), and there the charge 0 lies 0.19 eV higher by a hydrogen-like estimate.", "Counting from the valence-band top, the study from r²SCAN's energies, in HSE06's gap of 1.3 eV, has (+1/−1) at 0.98 eV. That puts (+1/−1) 0.29 eV below HSE06's conduction-band bottom.", "At a charge of +1, it has 1 P at 1.42 Å. At a charge of −1, it has 1 P at 1.48 Å.", "The remaining notes are on the crystal's structure and ground state.", "At its size, the gap in r²SCAN is typically 20 to 40% too narrow, by our tests, and can be under half the real one."], "on_the_method": {"known_error": "This sort of defect wasn't checked systematically, but donors' levels deeper than 0.1 eV were 0.4 eV from measured ones on average, and anion vacancies' 0.2 eV."}}, "run_times": {"this_property": ["Our DFT code, r²SCAN DFPT permittivity and Born charges with their ground state (28 atoms, 48 k-points, 320-point k-mesh for the density and further k-points of its own for the field's response): 7.1 min on 16 vCPUs (AMD EPYC).", "Our DFT code, RPA@r²SCAN dielectric matrix at one q-point with its ground state (28 atoms, 2 k-points, 2,561 empty bands, 100 eV screening cutoff): 3.1 min on 16 vCPUs (AMD EPYC).", "Our DFT code, DD-RSH-CAM single point (28 atoms, 24 k-points): 3.2 min on 32 vCPUs (AMD EPYC).", "Our DFT code, DD-RSH-CAM's screened stand-in single point with band energies (28 atoms, 24 k-points, bands at 6 k-points): 5.1 min on 32 vCPUs (AMD EPYC).", "Our DFT code, r²SCAN single point (28 atoms, 18 k-points): 19 s on 4 vCPUs (AMD EPYC).", "Our DFT code, HSE06 single point with band energies (28 atoms, 24 k-points, bands at 6 k-points): 4.4 min on 32 vCPUs (AMD EPYC).", "Our DFT code, r²SCAN single point with band energies (28 atoms, 32 k-points, bands at 4 k-points): 36 s on 4 vCPUs (AMD EPYC).", "Our DFT code, r²SCAN DFPT Γ-point phonons, permittivity and Born charges with their ground state (28 atoms, 48 k-points, 320-point k-mesh for the density and further k-points of its own for the field's response): 7.6 min on 16 vCPUs (AMD EPYC).", "pydefect, finite-size charge corrections, 14 runs: 2 s each on 4 vCPUs (Intel Xeon), summing to 28 s.", "Its runs, timed or not, include those on the perfect crystal, and the semilocal search for the defect's structures."]}}